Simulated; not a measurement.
{"formula": "CaYPtZn", "space_group": "Amm2", "property": "orbital make-up of the electronic states", "method": {"name": "r²SCAN, with Löwdin's projections of the states", "program": "our DFT code", "known_error": "In our tests on 61 crystals, our DFT code and VASP agreed within 0.05 eV on a centre and 1 point on a share nine times in ten, but another choice of orbitals often changes a share by 10 to 60% of itself, and typically moves a centre by 0.1 eV, or by 0.3 for an early metal's d and 0.7 for a metal's p."}, "notes": ["Our DFT code projects the states on free atoms' orbitals, made orthogonal by Löwdin's method, and our own script averages over energy, so counts and shares are approximate.", "A shell's centre is the mean energy of the middle 80% of its filled states, over all its element's atoms, and its marks are the means around their 10% and 90% points. Its count includes its share of the bonds, so a formally empty shell has one too.", "In our tests against measurement (in arXiv:1505.05245 and arXiv:2007.11150), r²SCAN put the d states of Zn and Cd 1.6 to 3.2 eV too high.", "Energies are from the Fermi level, and states are counted down to −12 eV, or −17 for Y 4d and Zn 3d. A shell may have gaps between its marks, so its centre is a mean and needn't be a level. Weight in a distant band can pull a mark far out, and the centre too.", "Densities of states are of both spins, and are converged to about 5%, except beside narrow peaks and in dips. Those at the Fermi level are averaged over about 0.1 eV, so beside a steep edge they take in its tail.", "The rest of the states lies in shells that aren't named, such as most elements' outer s, or in no orbital, as between the atoms. Most metals' empty p shells aren't projected on, so their neighbours' counts and shares take in part of that weight.", "The empty d shell of Ca is projected on for the shares, and not for the counts.", "The d shells of Ca and Y are wide enough to take in part of the neighbours' states, so their weight in the filled states and at the Fermi level can be too high.", "These states are calculated without spin–orbit coupling, which would split Pt 5d."], "values": {"filled_shells": {"Y 4d": {"electrons_per_atom": 2.2, "centre_eV": -2.23, "lower_mark_eV": -4.8, "upper_mark_eV": -0.3}, "Pt 5d": {"electrons_per_atom": 9.2, "centre_eV": -3.41, "lower_mark_eV": -4.2, "upper_mark_eV": -2.6}, "Zn 3d": {"electrons_per_atom": 10.0, "centre_eV": -7.51, "lower_mark_eV": -7.6, "upper_mark_eV": -7.4}}, "states_at_the_fermi_level_per_eV_per_atom": 0.6, "mean_states_per_eV_per_atom_in_ranges_from_the_fermi_level": {"−1.5 to 0 eV": 0.46, "−0.3 to 0 eV": 0.55, "0 to 0.3 eV": 0.69, "0 to 1.5 eV": 0.81}, "shares_at_the_fermi_level_percent": {"Y 4d": 38, "Ca 3d": 20, "Pt 5d": 4, "the rest": 38}, "states_at_the_fermi_level_per_eV_per_atom_of_its_element": {"Ca 3d": 0.49, "Y 4d": 0.91, "Pt 5d": 0.097, "Zn 3d": 0.008}}, "structure": {"cell": {"a": 4.182, "b": 3.962, "c": 11.268}, "sites": [["Ca", "2a", 0, 0, 0], ["Y", "2b", 0.5, 0, 0.2866], ["Pt", "2a", 0, 0, 0.7232], ["Zn", "2b", 0.5, 0, 0.5791]], "relaxed_in": "r²SCAN", "starting_structure": "a calculated one from the Alexandria database"}, "ground_state": {"method": "r²SCAN", "program": "our DFT code", "energy_above_hull_meV_per_atom": 43, "magnetic_order": "none"}, "notes_on_the_results": {"notes": ["Within 1.5 eV of the Fermi level the density of states, per eV and atom and averaged over about 0.1 eV, is highest (1.00) at +1.35 eV. Within 1.5 eV of the Fermi level it is lowest (0.20) at the lower end of that range."]}, "run_times": {"this_property": ["Our DFT code, r²SCAN single point with density of states, 2 runs (4 atoms, 900 k-points, 5,184-point k-mesh for the density of states): 22 to 29 s each on 16 vCPUs (AMD EPYC).", "Of these, the runs added for the analysis of the shells (methods run: r²SCAN) used 5.9 vCPU-minutes.", "Of these, the runs added for the analysis of the Fermi level (methods run: r²SCAN) used 7.7 vCPU-minutes.", "A calculation may also rest on runs that weren't added for it."]}}